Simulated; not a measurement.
{"formula": "La2ZnSnBi3", "space_group": "P-4m2", "property": "Bader charges", "method": {"name": "r²SCAN+rVV10, with Bader's analysis of the density", "program": "our DFT code", "known_error": "In our tests on over 100 crystals, our DFT code's and VASP's mean charges of an element differed by 0.01 e in the median, and by about 0.3 e at most, in perchlorates, where our DFT code's match a calculation with all the electrons."}, "notes": ["Sites are numbered by element in the order of the structure's list, and are given only where an element's atoms differ by 0.05 e or more.", "A Bader charge is not an oxidation state: in a salt it's usually smaller, and in an alloy it also counts how the atoms share the space.", "Our own script averages the atoms' charges, and gives any maximum of the density on a bond between two like atoms of a non-metal or metalloid to those atoms.", "Electrons between the atoms, as in an electride, count as an atom's unless the density has a maximum there.", "The values leave out spin–orbit coupling."], "values": {"mean_charges_e": {"La": 1.45, "Zn": -0.05, "Sn": -0.42, "Bi": -0.81}, "charges_of_unlike_sites_e": {"Bi1": -0.67, "Bi2": -0.87}, "mean_basin_volumes_Å3": {"La": 24.0, "Zn": 18.2, "Sn": 31.6, "Bi": 37.0}}, "structure": {"cell": {"a": 4.548, "c": 10.096}, "sites": [["La", "2g", 0, 0.5, 0.2419], ["Zn", "1a", 0, 0, 0], ["Sn", "1c", 0.5, 0.5, 0.5], ["Bi", "1d", 0, 0, 0.5], ["Bi", "2g", 0, 0.5, 0.8454]], "relaxed_in": "r²SCAN+rVV10", "starting_structure": "a calculated one, made by putting other elements into a structure from the Materials Project or the Crystallography Open Database and relaxing it with the learned potential PET-OMat"}, "ground_state": {"method": "r²SCAN+rVV10", "program": "our DFT code", "energy_above_hull_meV_per_atom": 46, "magnetic_order": "none"}, "run_times": {"this_property": ["Our DFT code, r²SCAN+rVV10 single point with Bader charges (7 atoms, 432 k-points): 42 s on 4 vCPUs (AMD EPYC)."]}}